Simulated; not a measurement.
{"reaction": "SbI3 → SbI2 + I", "what": "Loss of I from antimony triiodide as a radical, in the gas", "about": "Each species is calculated as one uncharged molecule in vacuum, in its lowest form found, whatever its form in a real solid, liquid or vapour. Molecules are chosen to fill series, and some have never been made.", "series": ["Loss of I from MI3 as a radical, in the gas", "Loss of X from SbX3 as a radical, in the gas", "Loss of I from SbIZ2 as a radical, in the gas", "Loss of I from SbIₙ as a radical, in the gas"], "method": {"program": "The DFT code, in Gaussian basis sets, with all electrons and scalar relativity (X2C).", "structures": "Shapes, conformers and spins were searched with the learned potential OrbMol-v2. The lowest few of each spin were then relaxed in PBE0-D3(BJ), which also gave the harmonic vibrations. That used x2c-TZVPPall on C and H, and the energies' basis on other atoms.", "energies": "Single points on those structures, each with a search for lower electronic states, in x2c-TZVPPall (quadruple zeta from K on) with added diffuse functions, and with no counterpoise correction. Open shells are unrestricted, and so is a singlet where that lowers it. Each species has the spin that is lowest in ωB97M-V, which is the main method. ωB97M(2) is a double hybrid.", "CCSD(T)": "On restricted Hartree–Fock orbitals, in x2c-TZVPPall, plus MP2's change on going to x2c-QZVPPall with added diffuse functions. Hf to Hg instead have cc-pwCVTZ-PP and cc-pwCVQZ-PP, with core potentials. The valence is correlated, with any shells just under it, and the rest is frozen. It isn't extrapolated to a complete basis.", "thermal_terms": "An ideal gas at 1 bar, of rigid rotors with PBE0-D3(BJ)'s unscaled harmonic vibrations. The entropy of modes under about 100 cm⁻¹ is damped by Grimme's formula. Only one conformer counts, so entropies and free energies of floppy molecules are rough. All the methods share these terms, and the spin–orbit shift.", "charges_and_bond_orders": "Intrinsic charges and spin populations come from the DFT code's own form of intrinsic atomic orbitals, and bond orders are Wiberg–Mayer indices in similar orbitals.", "spin_orbit_coupling": "Its shift is that of self-consistent two-component PBE0, in a triple-zeta basis with spin–orbit core potentials on heavy atoms. A light degenerate radical has its first-order lowering instead, and a free F, Cl or Br atom has its hydride's shift plus that lowering (an atom's from the DFT code's built-in PBE atom)."}, "check_against_measurements": "On 36 measured main-group bond enthalpies (nearly all to H, halogens or alkyls, and none of them to Ga or In), ωB97M-V is off by a mean of 10 kJ/mol (3.1%), and passes the marks that were set beforehand. Its changes between like molecules are 18% off, and 40 of the 40 clear ones have the right sign. The other methods' mean errors are PBE0-D3(BJ) 4.7% on 39, r²SCAN-D4 5.4% on 39, ωB97M(2) 3.3%, CCSD(T) 3.3% on 38. Cases that the two ωB97M functionals were probably fitted to don't count for those.", "check_of_the_search": "Of 139 random reactions that were searched again, with 2.5 times the effort and other random starts, 0 of 263 species and 2 of 32 saddles came out over 4 kJ/mol lower. The largest fall in a barrier was 41 kJ/mol (13%). The reaction enthalpies moved by a mean of 0.1 kJ/mol (0.04%). That leaves out 1 whose repeat hadn't ended.", "products_less_reactants": {"enthalpy_at_298_K_kJ_per_mol": {"ωB97M-V": 183.3, "PBE0-D3(BJ)": 202.4, "r²SCAN-D4": 196.9, "ωB97M(2)": 199.9, "CCSD(T)": 195.3}, "agreement": "The 5 values agree on its sign. They span 19 kJ/mol, or 10% of ωB97M-V's.", "its_parts_kJ_per_mol": {"ωB97M-V electronic energy": 216.2, "spin–orbit shift": -31.4, "PBE0-D3(BJ) zero-point energy": -1.9, "heating to 298 K": 0.4}, "PBE0-D3(BJ)_entropy_at_298_K_J_per_mol_K": 138, "ωB97M-V_Gibbs_energy_at_1_bar_kJ_per_mol": {"298 K": 142, "500 K": 112, "700 K": 83}, "D3(BJ)_dispersion's_part_of_PBE0's_value_kJ_per_mol": 11.2}, "the_broken_bond_in_PBE0-D3(BJ)": {"ligand": "I", "distances_Å": {"Sb–I": 2.716}, "bond_order": 0.96, "relaxed_force_constant_N_per_m": 142, "ligand's_intrinsic_charge_e": -0.19, "ligand's_Bader_charge_e": -0.33, "electronic_energy_to_part_the_unrelaxed_fragments_kJ_per_mol": 235, "their_relaxation_afterwards_kJ_per_mol": {"the rest": 0, "the ligand": 0}}, "ceilings_on_the_rate": {"method": "A rough ceiling, as no path was searched: the equilibrium constant, times the rate at which the two products would rejoin if every collision of hard spheres 5 Å across did so, and at most kT/h. A barrier to rejoining, a change of spin or the need to line up makes the real rate lower, perhaps by powers of ten. It's the forward rate alone, in the high-pressure limit, so a small molecule at a reactor's pressure can be far slower, and a surface far faster. The rates aren't checked against measurements, and an error of 10 kJ/mol changes one 8-fold at 300 °C. The methods share their entropies, whose error can be tenfold too, and isn't in the spread.", "200 °C": {"log10_of_the_rate_per_s": {"ωB97M-V": -3.3, "PBE0-D3(BJ)": -5.4, "r²SCAN-D4": -4.8, "ωB97M(2)": -5.1, "CCSD(T)": -4.6}, "spread_across_methods_in_powers_of_ten": 2.1, "in_ωB97M-V": {"set_by": "the products' parting", "ΔH_kJ_per_mol": 183, "log10_of_the_prefactor_of_exp(−ΔH/RT)_per_s": 16.9}}, "300 °C": {"log10_of_the_rate_per_s": {"ωB97M-V": 0.3, "PBE0-D3(BJ)": -1.5, "r²SCAN-D4": -0.9, "ωB97M(2)": -1.2, "CCSD(T)": -0.8}, "spread_across_methods_in_powers_of_ten": 1.7, "in_ωB97M-V": {"set_by": "the products' parting", "ΔH_kJ_per_mol": 182, "log10_of_the_prefactor_of_exp(−ΔH/RT)_per_s": 16.9}}, "400 °C": {"log10_of_the_rate_per_s": {"ωB97M-V": 2.8, "PBE0-D3(BJ)": 1.3, "r²SCAN-D4": 1.7, "ωB97M(2)": 1.5, "CCSD(T)": 1.9}, "spread_across_methods_in_powers_of_ten": 1.5, "in_ωB97M-V": {"set_by": "the products' parting", "ΔH_kJ_per_mol": 182, "log10_of_the_prefactor_of_exp(−ΔH/RT)_per_s": 16.9}}}, "species": [{"species": "SbI3", "name": "antimony triiodide", "formula": "I3Sb", "spin": "singlet", "starts_relaxed": {"by the learned potential": 16, "by DFT, until clearly higher": 3}, "in_PBE0-D3(BJ)": {"bonds_to_the_centre": [{"ligand": "I", "count": 3, "distances_Å": {"Sb–I": 2.716}, "bond_order": 0.96, "relaxed_force_constant_N_per_m": 142, "ligand's_intrinsic_charge_e": -0.19}], "angles_degrees": {"I–Sb–I": [99]}, "centre's_charge_e": {"intrinsic": 0.58, "Bader": 0.99}, "dipole_moment_D": 1.47, "highest_filled_level_eV": -7.5, "orbital_gap_eV": 4.8, "zero_point_energy_kJ_per_mol": 4.7, "entropy_at_298_K_J_per_mol_K": 388, "strongest_harmonic_infrared_bands_[cm⁻¹,km/mol]": [[199, 66]], "atoms_Å": "Sb 0.000 0.000 0.000; I 2.210 -1.335 -0.842; I 1.096 2.445 0.441; I -0.116 -0.906 2.558"}}, {"species": "SbI2", "name": "antimony diiodide", "formula": "I2Sb", "spin": "doublet", "⟨S²⟩_in_ωB97M-V": 0.755, "starts_relaxed": {"by the learned potential": 8, "by DFT, until clearly higher": 3}, "in_PBE0-D3(BJ)": {"bonds_to_the_centre": [{"ligand": "I", "count": 2, "distances_Å": {"Sb–I": 2.699}, "bond_order": 1.07, "relaxed_force_constant_N_per_m": 152, "ligand's_intrinsic_charge_e": -0.17}], "angles_degrees": {"I–Sb–I": [101]}, "centre's_charge_e": {"intrinsic": 0.35, "Bader": 0.68}, "centre's_intrinsic_spin_population": 0.88, "dipole_moment_D": 1.56, "highest_filled_level_eV": -6.16, "orbital_gap_eV": 2.69, "zero_point_energy_kJ_per_mol": 2.8, "entropy_at_298_K_J_per_mol_K": 345, "strongest_harmonic_infrared_bands_[cm⁻¹,km/mol]": [[204, 39]], "atoms_Å": "Sb 0.000 0.000 0.000; I -0.273 0.458 2.646; I 2.092 -1.706 0.006"}}, {"species": "I", "name": "iodine atom", "formula": "I", "smiles": "[I]", "spin": "doublet", "⟨S²⟩_in_ωB97M-V": 0.753}], "run_times": ["search over shapes, conformers and spins, with the learned potential OrbMol-v2, 2 runs (3 to 4 atoms): 13 to 17 s each on 4 vCPUs (AMD EPYC).", "PBE0-D3(BJ) relaxations and vibrations, in the DFT code, 3 runs (1 to 4 atoms): 6 to 647 s each on 4 vCPUs (AMD EPYC).", "single points in four functionals, with PBE0's charges and bond orders, in the DFT code, 3 runs (1 to 4 atoms): 7 to 153 s each on 4 vCPUs (AMD EPYC).", "PBE0 single points without and with spin–orbit coupling, in the DFT code, 3 runs (1 to 4 atoms): 4 to 25 s each on 4 vCPUs (AMD EPYC).", "CCSD(T) in a triple-zeta basis, and MP2 in a quadruple-zeta one, in the DFT code (4 atoms): 37 s on 16 vCPUs (AMD EPYC).", "CCSD(T) in a triple-zeta basis, and MP2 in a quadruple-zeta one, in the DFT code (3 atoms): 58 s on 8 vCPUs (AMD EPYC).", "CCSD(T) in a triple-zeta basis, and MP2 in a quadruple-zeta one, in the DFT code (1 atoms): 5 s on 4 vCPUs (AMD EPYC).", "PBE0-D3(BJ) single points of the two unrelaxed fragments, in the DFT code (3 atoms): 11 s on 4 vCPUs (AMD EPYC)."]}